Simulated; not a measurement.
{"formula": "CaMg13", "space_group": "Fm-3c", "property": "optical response and colour of a metal", "method": {"name": "r²SCAN", "program": "dft", "known_error": "In our tests on 21 metals, its reflectance near 633 nm missed the measured one by 4 percentage points in the median, but by 19 to 28 in copper, TiN and AuAl₂, and in an earlier test by 38 in VN."}, "notes": ["The spectrum is that of independent particles, without local fields or spin–orbit coupling. The free electrons' damping isn't calculated, but taken as 0.1 eV. The transitions between bands are smeared by 0.1 eV, and their lifetimes, which would smooth peaks and dips, are left out.", "A reflectance is a flat surface's at normal incidence, and the colour is that of its mirror reflection in daylight. They and ε are means over polarisations. The film is free-standing and has that mean ε, and the sunlight is AM1.5G. The sphere is far smaller than the wavelength, and a value for a range is a mean over photon energy.", "The lowest plasmon is taken as the first energy at which ε₁ rises through zero with an ε₂ under 2, or under 5 if that zero is sharp. The strongest peak of energy loss can lie far higher. Over 8 eV ε₁ often grazes zero, so the plasmon can be many eV wide, and another zero could have counted. Its energy hasn't been tested against measurement."], "values": {"unscreened_plasma_energy_of_free_electrons_eV": 3.02, "lowest_plasmon_eV": 10.27, "interband_onset_eV": null, "reflectance_percent": {"450 nm": 86, "550 nm": 85, "633 nm": 85, "650 nm": 85}, "permittivity_at_633_nm": {"ε1": -27, "ε2": 14}, "interband_ε2": {"0.5 eV": 188, "0.75 eV": 145, "1 eV": 76, "1.25 eV": 59, "1.5 eV": 35, "2 eV": 13, "3 eV": 3.6, "5 eV": 0.63}, "plasmonic_quality_−ε1/ε2_at_633_nm": 1.9, "colour_CIELAB": {"L*": 94, "a*": 0, "b*": 0, "C*": 0}, "sunlight_absorbed_by_an_opaque_piece_percent": 16, "daylight_through_a_10_nm_film_percent": 23, "absorption_of_a_small_sphere_in_water_um2_per_um3": {"400 to 700 nm": 7.8, "700 to 1350 nm": 1.8}, "mean_interband_ε2_from_800_to_2500_nm": 97}, "structure": {"cell": {"a": 14.145}, "sites": [["Ca", "8a", 0.25, 0.25, 0.25], ["Mg", "8b", 0, 0, 0], ["Mg", "96i", 0, 0.1176, 0.1795]], "relaxed_in": "r²SCAN", "starting_structure": "a guess, made by putting other elements into another crystal's structure, and relaxing or resizing it with learned potentials"}, "ground_state": {"method": "r²SCAN", "program": "dft", "energy_above_hull_meV_per_atom": 57, "magnetic_order": "none"}, "notes_on_the_results": {"notes": ["The mean ε₁ first rises through zero at 0.27 eV, but with an ε₂ of 145 that is too damped to count as a plasmon. The lowest zero that is sharp, or has little loss, is the plasmon at 10.27 eV.", "Up to 8 eV, the mean ε₂ of the transitions between bands has a local peak of 196 at 0.6 eV. It is already over 1 at 0.3 eV, the lowest energy that is looked at, so no onset is given. But it falls under 1 higher up. Counting only energies below 5 eV, it stays there longest from 4.45 eV, and that stretch lasts up to 20 eV, as far as is looked. A clear window, in which it stays under 1 just above the plasmon, is looked for only where the plasmon lies under 5 eV.", "The absorption of a small sphere of it in water has no strong, clear peak between 0.5 and 5 eV, but rises to 798 μm² per μm³ by 5 eV. The sphere's plasmon needs ε₁ near −3.5 and a small ε₂."]}, "run_times": {"this_property": ["r²SCAN single point with independent-particle optics (28 atoms, 5×5×5 k-mesh, 345 bands, k·p interpolation between the k-points): 26 s on 16 vCPUs (AMD EPYC)."]}}